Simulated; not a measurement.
{"formula": "C10H11NO2", "space_group": "P2_1", "property": "band gap under pressure", "method": {"name": "r²SCAN+rVV10, from cells of slightly less and more volume with the shape and atoms relaxed, at 0 K", "program": "dft", "known_error": "In our tests of r²SCAN on nine mostly stiff crystals without moments, the gap's dE/d ln V was on average 1.0 eV from the measured one and its dE/dP 7 meV per GPa, though a soft crystal's error per GPa can be many times that."}, "notes": ["Its molecules, chains or layers are only weakly bound to one another, so the modulus, and any slope per GPa, is rough.", "The remaining notes are on the crystal's structure and ground state.", "In a crystal of molecules, the gap in r²SCAN+rVV10 was typically 35 to 45% narrower than by G₀W₀ in our tests."], "caution": "Some of these results are doubtful; see the notes after them.", "structure": {"cell": {"a": 8.286, "b": 5.482, "c": 9.58, "beta": 108.26}, "sites": [["C", "2a", 0.0481, 0.0066, 0.2956], ["C", "2a", 0.0609, 0.7622, 0.3553], ["C", "2a", 0.1538, 0.8554, 0.0854], ["C", "2a", 0.1686, 0.0474, 0.2059], ["C", "2a", 0.3183, 0.7197, 0.1448], ["C", "2a", 0.3756, 0.509, 0.0864], ["C", "2a", 0.3776, 0, 0.6735], ["C", "2a", 0.4179, 0.8367, 0.266], ["C", "2a", 0.406, 0.2706, 0.6487], ["C", "2a", 0.4434, 0.9304, 0.8361], ["H", "2a", 0.0416, 0.7414, 0.0704], ["H", "2a", 0.0818, 0.5322, 0.7787], ["H", "2a", 0.0712, 0.1396, 0.3844], ["H", "2a", 0.1433, 0.9408, -0.0205], ["H", "2a", 0.1528, 0.2338, 0.1649], ["H", "2a", 0.2424, 0.9576, 0.6296], ["H", "2a", 0.3195, 0.3848, 0.687], ["H", "2a", 0.3667, 0.0227, 0.8953], ["H", "2a", 0.3807, 0.3126, 0.5325], ["H", "2a", 0.4335, 0.7344, 0.8519], ["H", "2a", 0.443, 0.8907, 0.6123], ["O", "2a", 0.2853, 0.4009, 0.9756], ["O", "2a", 0.3448, 0.0313, 0.3054], ["N", "2a", 0.0727, 0.5664, 0.4019]], "relaxed_in": "r²SCAN+rVV10", "starting_structure": "a measured one from the Crystallography Open Database"}, "values": {"gap_slope_with_pressure_meV_per_GPa": -45.5, "gap_slope_with_log_volume_eV": 0.62, "least_direct_gap_slope_with_log_volume_eV": 0.57, "hydrostatic_bulk_modulus_GPa": 13.6}, "ground_state": {"method": "r²SCAN+rVV10", "program": "dft", "energy_above_hull_meV_per_atom": 206, "band_gap_eV": 3.57, "magnetic_order": "none"}, "notes_on_the_results": {"notes": ["With 2% less and more volume (steps of 0.02 in ln V), and the shape and atoms relaxed, the pressure changes by +0.30 and −0.25 GPa, which is a bulk modulus of 13.6 GPa. Each 1% of volume changes a by 0.40%, b by 0.31% and c by 0.29%, and the angles too.", "The r²SCAN+rVV10 gap changes by −12 meV when squeezed and by +13 meV when stretched, so dE/d ln V is 0.62 eV and dE/dP is −45.5 meV per GPa.", "The least direct gap changes by −12 meV when squeezed and by +11 meV when stretched, so its dE/d ln V is 0.57 eV and its dE/dP is −42.1 meV per GPa.", "A slope of under 1 eV in the volume is within the method's error, so even its sign is unsure.", "The remaining notes are on the crystal's structure and ground state.", "Its volume ends 9% smaller than in the measured structure from which it began. The calculation leaves out thermal and zero-point expansion."]}, "run_times": {"this_property": ["r²SCAN+rVV10 relaxation in a fixed cell, 9 runs (48 atoms, 96 k-points): from 30 s (2 steps) to 2.6 min (11 steps) on 16 vCPUs (Intel Xeon), summing to 12 min.", "r²SCAN+rVV10 single point with band energies, 3 runs (48 atoms, bands at 57 k-points): from 27 s (32 k-points) to 42 s (24 k-points) on 16 vCPUs (Intel Xeon), summing to 1.8 min.", "Together these used 3.8 vCPU-hours."]}}